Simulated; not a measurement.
{"series": "Pd on Si's site in different crystals", "what_changes": "the host, in order of its band gap", "about": "These values are gathered from the members' own records, and the series may have further members that aren't given here. A pair of members is compared in the methods that have both. The methods disagree on it if two put it in opposite orders, each by more than any stated margin, and it's otherwise too close to tell if one is within that margin. Signs are counted likewise. A percentage is null where the mean size is within the margin. Agreement between methods doesn't show that they're right.", "quantities": [{"quantity": "the donor level, at which it stops being positive, in eV below the conduction-band bottom", "methods_and_checks": ["Each member is one guest atom in a supercell at one k-point, corrected for the cell's size, and usually by a larger cell in r²SCAN, which in narrow gaps has four. With VASP its structures were searched for in PBEsol and relaxed in r²SCAN, with rVV10 where that is named. The hybrids HSE06 and DD-RSH-CAM, in our DFT code, start mainly from those and from each other's, and r²SCAN's levels are set against HSE06's band edges, so the three aren't independent. Spin–orbit coupling is left out. Where an element has several sites, members may be on different ones. A value that isn't settled is left out, and the members' own records have further doubts. On 104 measured levels r²SCAN was 14% of the gap off on average, which passed our mark. It missed on 3d metals on a site and in Ge. On 105 measured levels HSE06 was 13% of the gap off on average, which passed our mark. It missed on 3d metals on a site, on interstitials and in Ge. On 98 measured levels DD-RSH-CAM was 16% of the gap off on average, which passed our mark. It missed on 3d metals on a site, on interstitials, in Ge, on single acceptors, on interstitial hydrogen and on 3d metals. The tests of the method as it's run here weren't blind: the calculation, and our rules for which values count, were refined after results on those cases had been seen, though nothing was fitted to them. In earlier blind tests against measurement, all three passed our mark on hydrogen and missed it on single donors, and r²SCAN passed it on 3d metals and missed it on single acceptors. A level in the gap is never negative, so the tally of signs says nothing here."], "members": [{"member": "GeSi3 (P-4m2)", "r²SCAN": 0.61, "HSE06": 0.71, "DD-RSH-CAM": 0.66}, {"member": "GeSi (F-43m)", "r²SCAN": 0.82, "HSE06": 0.88, "DD-RSH-CAM": 0.8}, {"member": "Si (Fd-3m)", "r²SCAN": 0.66, "HSE06": 0.77, "DD-RSH-CAM": 0.7}, {"member": "SiC (F-43m)", "r²SCAN": 1.0, "HSE06": 1.21, "DD-RSH-CAM": 1.3}, {"member": "SiC (P6_3mc)", "r²SCAN": 1.96, "HSE06": 2.19, "DD-RSH-CAM": 2.26}, {"member": "Si2CN4 (Aea2)", "r²SCAN": 5.04, "HSE06": 5.42, "DD-RSH-CAM": 6.31}, {"member": "Si3N4 (P6_3/m)", "r²SCAN": 5.0, "HSE06": 5.39, "DD-RSH-CAM": 6.13}, {"member": "ZrSiO4 (I4_1/amd)", "note": "It has no larger supercell.", "r²SCAN": 5.02, "HSE06": 5.38, "DD-RSH-CAM": 6.19}, {"member": "Si3N4 (P31c)", "r²SCAN": 4.96, "HSE06": 5.33, "DD-RSH-CAM": 6.12}, {"member": "Si2ON2 (Cmc2_1)", "r²SCAN": 5.54, "HSE06": 5.96, "DD-RSH-CAM": 6.67}, {"member": "HfSiO4 (I4_1/amd)", "r²SCAN": 5.81, "HSE06": 6.14, "DD-RSH-CAM": 7.02}, {"member": "SiO2 (P3_221)", "note": "At a charge of +2 the larger supercell gave no usable energy for its lowest state. It was also given starting structures that our other runs suggested, which other members may have lacked.", "r²SCAN": 6.47, "HSE06": 7.01, "DD-RSH-CAM": 8.44}], "agreement": {"margin": 0.05, "all methods": {"on_each_member's_sign": {"agree": 12, "disagree": 0}, "on_each_pair's_order": {"agree": 60, "disagree": 0, "too_close_to_tell": 6}}, "HSE06 against r²SCAN": {"on_each_member's_sign": {"agree": 12, "disagree": 0}, "on_each_pair's_order": {"agree": 60, "disagree": 0, "too_close_to_tell": 6}, "mean_difference": 0.292, "mean_absolute_difference_as_percent_of_the_mean_size": 8.2, "mean_absolute_difference_in_changes_between_members_as_percent_of_their_mean_size": 6.6}, "DD-RSH-CAM against r²SCAN": {"on_each_member's_sign": {"agree": 12, "disagree": 0}, "on_each_pair's_order": {"agree": 61, "disagree": 0, "too_close_to_tell": 5}, "mean_difference": 0.809, "mean_absolute_difference_as_percent_of_the_mean_size": 22.7, "mean_absolute_difference_in_changes_between_members_as_percent_of_their_mean_size": 27.7}}}, {"quantity": "the acceptor level, at which it turns negative, in eV above the valence-band top", "methods_and_checks": ["Each member is one guest atom in a supercell at one k-point, corrected for the cell's size, and usually by a larger cell in r²SCAN, which in narrow gaps has four. With VASP its structures were searched for in PBEsol and relaxed in r²SCAN, with rVV10 where that is named. The hybrids HSE06 and DD-RSH-CAM, in our DFT code, start mainly from those and from each other's, and r²SCAN's levels are set against HSE06's band edges, so the three aren't independent. Spin–orbit coupling is left out. Where an element has several sites, members may be on different ones. A value that isn't settled is left out, and the members' own records have further doubts. On 104 measured levels r²SCAN was 14% of the gap off on average, which passed our mark. It missed on 3d metals on a site and in Ge. On 105 measured levels HSE06 was 13% of the gap off on average, which passed our mark. It missed on 3d metals on a site, on interstitials and in Ge. On 98 measured levels DD-RSH-CAM was 16% of the gap off on average, which passed our mark. It missed on 3d metals on a site, on interstitials, in Ge, on single acceptors, on interstitial hydrogen and on 3d metals. The tests of the method as it's run here weren't blind: the calculation, and our rules for which values count, were refined after results on those cases had been seen, though nothing was fitted to them. In earlier blind tests against measurement, all three passed our mark on hydrogen and missed it on single donors, and r²SCAN passed it on 3d metals and missed it on single acceptors. A level in the gap is never negative, so the tally of signs says nothing here."], "members": [{"member": "GeSi3 (P-4m2)", "r²SCAN": 0.72, "HSE06": 0.66, "DD-RSH-CAM": 0.67}, {"member": "GeSi (F-43m)", "r²SCAN": 0.8, "HSE06": 0.76, "DD-RSH-CAM": 0.76}, {"member": "Si (Fd-3m)", "r²SCAN": 0.95, "HSE06": 0.89, "DD-RSH-CAM": 0.89}, {"member": "SiC (F-43m)", "r²SCAN": 1.75, "HSE06": 1.55, "DD-RSH-CAM": 1.68}, {"member": "SiC (P6_3mc)", "r²SCAN": 1.7, "HSE06": 1.48, "DD-RSH-CAM": 1.6}, {"member": "Si2CN4 (Aea2)", "r²SCAN": 1.85, "HSE06": 1.54, "DD-RSH-CAM": 2.02}, {"member": "Si3N4 (P6_3/m)", "r²SCAN": 1.77, "HSE06": 1.43, "DD-RSH-CAM": 1.63}, {"member": "ZrSiO4 (I4_1/amd)", "note": "It has no larger supercell.", "r²SCAN": 2.38, "HSE06": 2.17, "DD-RSH-CAM": 2.78}, {"member": "Si3N4 (P31c)", "r²SCAN": 2.22, "HSE06": 1.88, "DD-RSH-CAM": 2.34}, {"member": "Si2ON2 (Cmc2_1)", "r²SCAN": 2.12, "HSE06": 1.81, "DD-RSH-CAM": 2.47}, {"member": "HfSiO4 (I4_1/amd)", "r²SCAN": 2.57, "HSE06": 2.34, "DD-RSH-CAM": 2.99}, {"member": "SiO2 (P3_221)", "note": "At a charge of +2 the larger supercell gave no usable energy for its lowest state. It was also given starting structures that our other runs suggested, which other members may have lacked.", "r²SCAN": 3.14, "HSE06": 2.74, "DD-RSH-CAM": 4.15}], "agreement": {"margin": 0.05, "all methods": {"on_each_member's_sign": {"agree": 12, "disagree": 0}, "on_each_pair's_order": {"agree": 61, "disagree": 1, "too_close_to_tell": 4}}, "HSE06 against r²SCAN": {"on_each_member's_sign": {"agree": 12, "disagree": 0}, "on_each_pair's_order": {"agree": 62, "disagree": 0, "too_close_to_tell": 4}, "mean_difference": -0.227, "mean_absolute_difference_as_percent_of_the_mean_size": 12.4, "mean_absolute_difference_in_changes_between_members_as_percent_of_their_mean_size": 16.5}, "DD-RSH-CAM against r²SCAN": {"on_each_member's_sign": {"agree": 12, "disagree": 0}, "on_each_pair's_order": {"agree": 62, "disagree": 1, "too_close_to_tell": 3}, "mean_difference": 0.168, "mean_absolute_difference_as_percent_of_the_mean_size": 13.3, "mean_absolute_difference_in_changes_between_members_as_percent_of_their_mean_size": 41.7}}}, {"quantity": "formation energy from the elements at 0 K, with the Fermi level in mid-gap, in eV", "methods_and_checks": ["The guest comes from its element at 0 K, and any atom that it replaces returns to its own, so no compound limits their chemical potentials. The Fermi level is in the middle of HSE06's gap, and each method has its own lowest charge there. The elements have r²SCAN's structures and magnetic orders in each method, but for weak moments and moves worth under 0.05 eV, and any change that r²SCAN found in a larger supercell is added in each. Unless it's noted otherwise, the r²SCAN and rev-vdW-DF2 values are VASP's, shifted by our DFT code's difference from it on single points in r²SCAN. The HSE06 value comes from the same code and supercells as its levels, with no dispersion forces. The rev-vdW-DF2 value comes from single points in VASP on r²SCAN's structures and spins, at each charge within 0.5 eV of the lowest in r²SCAN. HSE06's and rev-vdW-DF2's formation energies haven't been checked against measurements."], "members": [{"member": "GeSi3 (P-4m2)", "note": "HSE06's value rests on elemental Pd, and a hybrid is poorly suited to a metal with partly filled d bands.", "r²SCAN": 1.11, "HSE06": 1.1, "rev-vdW-DF2": 0.92}, {"member": "GeSi (F-43m)", "note": "HSE06's value rests on elemental Pd, and a hybrid is poorly suited to a metal with partly filled d bands.", "r²SCAN": 1.16, "HSE06": 1.1, "rev-vdW-DF2": 0.96}, {"member": "Si (Fd-3m)", "note": "HSE06's value rests on elemental Pd, and a hybrid is poorly suited to a metal with partly filled d bands.", "r²SCAN": 1.21, "HSE06": 1.21, "rev-vdW-DF2": 1.1}, {"member": "SiC (F-43m)", "note": "The charge in mid-gap is +1 in r²SCAN, 0 in HSE06, +1 in rev-vdW-DF2. HSE06's value rests on elemental Pd, and a hybrid is poorly suited to a metal with partly filled d bands.", "r²SCAN": 5.4, "HSE06": 5.63, "rev-vdW-DF2": 5.25}, {"member": "SiC (P6_3mc)", "note": "The charge in mid-gap is 0 in r²SCAN, −1 in HSE06, 0 in rev-vdW-DF2. HSE06's value rests on elemental Pd, and a hybrid is poorly suited to a metal with partly filled d bands.", "r²SCAN": 5.58, "HSE06": 5.6, "rev-vdW-DF2": 5.46}, {"member": "Si2CN4 (Aea2)", "note": "HSE06's value rests on elemental Pd, and a hybrid is poorly suited to a metal with partly filled d bands.", "r²SCAN": 7.12, "HSE06": 7.04, "rev-vdW-DF2": 6.78}, {"member": "Si3N4 (P6_3/m)", "note": "The charge in mid-gap is −1 in r²SCAN, −2 in HSE06, −1 in rev-vdW-DF2. HSE06's value rests on elemental Pd, and a hybrid is poorly suited to a metal with partly filled d bands.", "r²SCAN": 7.91, "HSE06": 7.55, "rev-vdW-DF2": 7.89}, {"member": "ZrSiO4 (I4_1/amd)", "note": "HSE06's value rests on elemental Pd, and a hybrid is poorly suited to a metal with partly filled d bands. It has no larger supercell.", "r²SCAN": 10.43, "HSE06": 10.3, "rev-vdW-DF2": 10.11}, {"member": "Si3N4 (P31c)", "note": "HSE06's value rests on elemental Pd, and a hybrid is poorly suited to a metal with partly filled d bands.", "r²SCAN": 7.67, "HSE06": 7.48, "rev-vdW-DF2": 7.38}, {"member": "Si2ON2 (Cmc2_1)", "note": "HSE06's value rests on elemental Pd, and a hybrid is poorly suited to a metal with partly filled d bands.", "r²SCAN": 8.37, "HSE06": 8.24, "rev-vdW-DF2": 7.93}, {"member": "HfSiO4 (I4_1/amd)", "note": "HSE06's value rests on elemental Pd, and a hybrid is poorly suited to a metal with partly filled d bands.", "r²SCAN": 10.23, "HSE06": 10.18, "rev-vdW-DF2": 10.03}, {"member": "SiO2 (P3_221)", "note": "HSE06's value rests on elemental Pd, and a hybrid is poorly suited to a metal with partly filled d bands. At a charge of +2 the larger supercell gave no usable energy for its lowest state. It was also given starting structures that our other runs suggested, which other members may have lacked.", "r²SCAN": 10.81, "HSE06": 10.69, "rev-vdW-DF2": 10.27}], "agreement": {"margin": 0.1, "all methods": {"on_each_member's_sign": {"agree": 12, "disagree": 0}, "on_each_pair's_order": {"agree": 59, "disagree": 0, "too_close_to_tell": 7}}, "HSE06 against r²SCAN": {"on_each_member's_sign": {"agree": 12, "disagree": 0}, "on_each_pair's_order": {"agree": 61, "disagree": 0, "too_close_to_tell": 5}, "mean_difference": -0.0733, "mean_absolute_difference_as_percent_of_the_mean_size": 1.8, "mean_absolute_difference_in_changes_between_members_as_percent_of_their_mean_size": 3.7}, "rev-vdW-DF2 against r²SCAN": {"on_each_member's_sign": {"agree": 12, "disagree": 0}, "on_each_pair's_order": {"agree": 61, "disagree": 0, "too_close_to_tell": 5}, "mean_difference": -0.243, "mean_absolute_difference_as_percent_of_the_mean_size": 3.8, "mean_absolute_difference_in_changes_between_members_as_percent_of_their_mean_size": 4.1}}}]}